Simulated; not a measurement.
{"formula": "LaFeAs2", "space_group": "Pmma", "property": "magnetic ground state among collinear orders", "method": {"name": "r²SCAN", "program": "dft", "known_error": "On metals of V to Ni other than oxides and halides in our tests, it told rightly whether a magnet has a net moment or is an antiferromagnet in 82 of 96, made strong magnets' net moments 14% too large on average, and gave moments to 13 of 22 that have no magnetic order. Its competing phases and elements may have used any of our builds. Put on one zero, their energies agreed within 0.13 meV per atom in nine of ten, but about one magnetic run in fifty ended in another state."}, "notes": ["The moments are spins alone, and a site's is that within a sphere whose radius is about 0.4 of its atom's shortest bond.", "A label such as As2 counts that element's sites, in the structure's order.", "r²SCAN puts the magnetic metals Cr, Fe and Co too low in energy beside many of their compounds, so one that has been made can seem unstable, most of all where that element is among its competing phases.", "Plain r²SCAN's moments in the antiferromagnetic metals that we tested were about right where the measured ones are large, but 1 to 2 μB too high where those are about 2 μB or less. Plain r²SCAN also gives moments, small or large, to many metals that have no magnetic order."], "caution": "Some of these results are doubtful; see the notes after them.", "structure": {"cell": {"a": 5.614, "b": 5.675, "c": 10.624}, "sites": [["La", "2e", 0.25, 0, 0.2664], ["La", "2f", 0.25, 0.5, 0.7209], ["Fe", "4g", 0, 0.2749, 0], ["As", "2e", 0.25, 0, 0.8688], ["As", "2f", 0.25, 0.5, 0.1545], ["As", "4h", 0, 0.2282, 0.5]], "relaxed_in": "r²SCAN", "starting_structure": "a guess, made by putting other elements into a known structure and scaling its cell"}, "values": {"magnetic_order": "antiferromagnetic", "kind_of_order_is_decided_in_this_method": true, "net_moment_μB_per_formula_unit": 0.0, "site_moments_μB": {"Fe": [2.96, -2.96], "As2": [0.04, -0.04]}, "list_of_orders": [{"order": "parallel spins", "energy_meV_per_magnetic_atom": 0}, {"order": "spins opposed in none of the Fe–Fe pairs at 2.78 Å and all at 10.84 Å", "energy_meV_per_magnetic_atom": 3.6}, {"order": "the ground state's order (spins opposed in 1/4 of the Fe–Fe pairs at 2.78 Å and none at 10.84 Å)", "energy_meV_per_magnetic_atom": 93}, {"order": "spins opposed in 1/4 of the Fe–Fe pairs at 2.78 Å and all at 10.84 Å", "energy_meV_per_magnetic_atom": 93}, {"order": "spins opposed in all of the Fe–Fe pairs at 2.78 Å and none at 10.84 Å", "energy_meV_per_magnetic_atom": 382}]}, "ground_state": {"method": "r²SCAN", "program": "dft", "energy_above_hull_meV_per_atom": 40}, "notes_on_the_results": {"notes": ["By their coarse meshes of k-points, the list's energies can be several meV off.", "The crystal's relaxation began in space group P4/nmm with 8 atoms in the primitive cell, and didn't keep that symmetry.", "Spins are parallel out to 2.81 Å, and opposed in all of the Fe–Fe pairs at 3.12 Å and in none at 3.80 Å. The spins form (010) layers 2.6 to 3.1 Å apart, two up and two down. In the usual tetragonal axes of the undistorted crystal, they are (110) layers.", "This is the lowest state found from 17 collinear starts. The list's distances and energies, per Fe, are from rougher runs with fewer k-points, on the structure relaxed from parallel spins. With the two compared states relaxed and with the full k-points, this state lies 9.1 meV per Fe below parallel spins. The list leaves out further states, from +168 up.", "This order ends lower than in the list, after a relaxation that strains the crystal by up to 2.0% and shifts atoms by up to 0.18 Å."]}}